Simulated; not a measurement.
{"formula": "Ca8ZnAl2", "space_group": "C2/m", "property": "plasma frequency and Fermi velocity", "method": {"name": "r²SCAN", "program": "The DFT code and BoltzTraP2 26.3.1", "known_error": "In our tests on 28 metals, its plasma frequencies missed the measured ones by 13% in the median and were mostly too high, most of all in the magnets Fe and FeSn, at 1.7 and 2.6 times the measured."}, "notes": ["BoltzTraP2 interpolated the bands from 10513 irreducible k-points. The sums over the Fermi surface are at 300 K, without spin–orbit coupling, averaged over magnetic domains. The plasma frequency is Drude's, unscreened. All electrons are taken to have one mean free path λ, which isn't calculated. Correlations that make electrons heavier are left out.", "These are the figures of the magnetic order that is given, and can change much with that order."], "caution": "Some of these results are doubtful; see the notes after them.", "values": {"plasma_frequency_eV": 0.89, "rms_fermi_velocity_1e5_m_per_s": 2.06, "resistivity_times_mean_free_path_1e-16_ohm_m2": 145, "lowest_plasma_frequency_eV": 0.62, "highest_plasma_frequency_eV": 1.04, "resistivity_times_mean_free_path_along_best_axis_1e-16_ohm_m2": 107, "resistivity_times_mean_free_path_along_worst_axis_1e-16_ohm_m2": 240}, "structure": {"cell": {"a": 18.761, "b": 5.381, "c": 7.425, "beta": 109.78}, "sites": [["Ca", "4i", 0.0985, 0, 0.4421], ["Ca", "4i", 0.1634, 0, 0.955], ["Ca", "4i", 0.2973, 0, 0.703], ["Ca", "4i", 0.4746, 0, 0.2131], ["Zn", "2a", 0, 0, 0], ["Al", "4i", 0.3205, 0, 0.3012]], "relaxed_in": "r²SCAN", "starting_structure": "a calculated one from the Alexandria database"}, "ground_state": {"method": "r²SCAN", "program": "dft", "energy_above_hull_meV_per_atom": 9, "magnetic_order": "antiferromagnetic", "kind_of_order_is_decided_in_this_method": false}, "notes_on_the_results": {"notes": ["The plasma frequency is 1.04 eV along b, 0.95 at 7° from the normal to the ab plane and 0.62 at 7° from a, with a root mean square of 0.89. On their own k-mesh, these sums have 0.23 states per eV and atom at the Fermi level.", "The resistivity times λ is 107 × 10⁻¹⁶ Ω m² along b, 139 at 6° from the normal to the ab plane and 240 at 6° from a, with a harmonic mean of 145.", "In this method it has few carriers, whose number rests on a slight overlap of the bands, so these figures are only rough.", "The remaining notes are on the crystal's structure and ground state.", "The magnetic order is undecided, since the lowest states are too close to rank with confidence. Each spin is spread over several atoms or lies between them. The spin density's absolute value adds up to 1.68 μB per formula unit, and the moments within atomic spheres, without their signs, to 0.14. The state that counts as parallel spins has a net moment of 0.15 μB per formula unit, though part of that state's own spin density is opposed, so that its absolute value adds up to 0.83. DFT often gives a metal weak moments that the real one lacks, so this one's may not be real."]}, "run_times": {"this_property": ["r²SCAN single point with band energies, 29 runs (22 atoms, 150 k-points, spin-polarised): from 3.1 min (bands at 320 k-points) to 33 min (bands at 751 k-points) on 16 vCPUs (Intel Xeon), summing to 4.2 h.", "BoltzTraP2, band interpolation and Boltzmann transport, 4 runs (22 atoms, 22 bands): from 4 s (172 irreducible k-points) to 9 s (1,250 irreducible k-points) on 16 vCPUs, summing to 25 s.", "BoltzTraP2, band interpolation and Boltzmann transport, 2 runs (22 atoms, 22 bands): 46 s (3,604 irreducible k-points) and 4.6 min (10,513 irreducible k-points) on 32 vCPUs.", "Together these used 70 vCPU-hours."]}}